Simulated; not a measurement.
{"formula": "Y2AgSi3", "space_group": "Fmmm", "property": "relaxed structure and formation energy", "method": {"name": "r²SCAN", "program": "dft", "known_error": "On alloys and other crystals with few anions or none in our tests, it missed measured formation enthalpies by 0.05 eV per atom and volumes by 1.5% on average. Its competing phases and elements may have used one too. Put on one zero, their energies agreed within 0.13 meV per atom in nine of ten, but about one magnetic run in fifty ended in another state."}, "notes": ["A learned potential took the relaxation's first steps, and DFT finished it. No distortion of lower symmetry was looked for, except any that an order of spins or orbitals brings, so the crystal may be unstable against one.", "The hull is built from a list of measured and predicted phases of these elements, in the same method. Most of those were relaxed by a learned potential and then loosely by DFT, which in a few left the potential's cell as it was.", "In our tests the cohesive energies of 22 transition metals missed by 0.4 eV per atom on average, and a compound carries its elements' errors in proportion.", "The states at the Fermi level are averaged over about 0.1 eV.", "A label such as Y1 counts that element's sites, in the structure's order.", "The formation energy is relative to hcp Y (ferromagnetic in r²SCAN, unlike the real metal; the moments lower it by about 40 meV per atom), fcc Ag and diamond Si."], "structure": {"cell": {"a": 8.174, "b": 8.214, "c": 14.197}, "sites": [["Y", "8f", 0.25, 0.25, 0.25], ["Y", "8g", 0.2423, 0, 0], ["Ag", "8i", 0, 0, 0.3341], ["Si", "8i", 0, 0, 0.1639], ["Si", "16m", 0, 0.2466, 0.0819]], "relaxed_in": "r²SCAN", "before_relaxation": {"source": "a calculated one from the Open Quantum Materials Database", "space_group": "Fmmm", "cell": {"a": 8.106, "b": 8.256, "c": 14.257}, "sites": [["Y", "8f", 0.25, 0.25, 0.25], ["Y", "8g", 0.242, 0, 0], ["Ag", "8i", 0, 0, 0.3341], ["Si", "8i", 0, 0, 0.1634], ["Si", "16m", 0, 0.2463, 0.0818]]}}, "values": {"formation_energy_eV_per_atom": -0.675, "energy_above_hull_meV_per_atom": 0, "cohesive_energy_eV_per_atom": 4.86, "band_gap_eV": 0.0, "states_at_fermi_level_per_eV_per_atom": 0.25, "unenhanced_sommerfeld_coefficient_mJ_per_K2_per_mol_of_atoms": 0.59, "density_g_per_cm3": 5.16, "volume_Å3_per_atom": 19.86, "magnetic_order": "none", "dimensions_of_bonding": 3, "is_polar": false, "nearest_neighbours_Å": {"Si–Si": 2.33, "Ag–Si": 2.4, "Y–Si": 3.06, "Y–Ag": 3.13}, "neighbours": {"Y1": "4 Ag at 3.13 Å and 8 Si at 3.14 Å", "Y2": "10 Si (6 at 3.06 and 4 at 3.18 Å) and 2 Ag at 3.16 Å", "Ag": "3 Si (2 at 2.40 and 1 at 2.42 Å) and 6 Y (4 at 3.13 and 2 at 3.16 Å)", "Si1": "2 Si at 2.34 Å, 1 Ag at 2.42 Å and 6 Y (2 at 3.06 and 4 at 3.14 Å)", "Si2": "2 Si at 2.33 and 2.34 Å, 1 Ag at 2.40 Å and 6 Y (2 at 3.06, 2 at 3.14 and 2 at 3.18 Å)"}, "shortest_distances_of_other_pairs_Å": {"Y–Y": 3.96}, "lowest_mixture_of_other_formulas": [{"formula": "Y3Ag2Si4", "space_group": "C2/m", "share_of_atoms": 0.375, "formation_energy_eV_per_atom": -0.65, "structure_is_from": "Alexandria"}, {"formula": "Y3Si5", "space_group": "P-62c", "share_of_atoms": 0.333, "formation_energy_eV_per_atom": -0.725, "structure_is_from": "our own calculations"}, {"formula": "Y2Ag2Si3", "space_group": "Cmcm", "share_of_atoms": 0.292, "formation_energy_eV_per_atom": -0.571, "structure_is_by_analogy": true}], "energy_above_that_mixture_meV_per_atom": -23}, "notes_on_the_results": {"notes": ["Another structure of this formula, one built by analogy with a form of Nd₂AgSi₃, in space group Imm2, lies 15 meV per atom above the crystal.", "No lower state came from starting with parallel spins.", "Its electrons could fill whole bands, but these overlap the next by at least 0.72 eV."]}, "run_times": {"relaxation_and_ground_state": ["The learned potential PET-MAD, first guess at the structure, which DFT may not use (12 atoms): 17 s on 4 vCPUs (Intel Xeon).", "r²SCAN single point, 4 runs (12 atoms): from 13 s (144 k-points, light settings) to 22 s (144 k-points, spin-polarised, light settings) on 4 vCPUs (AMD EPYC), summing to 68 s.", "r²SCAN single point (12 atoms, 400 k-points): 10 s on 16 vCPUs (AMD EPYC).", "r²SCAN relaxation (12 atoms, 192 k-points, 5 steps): 11 s on 16 vCPUs (AMD EPYC).", "r²SCAN single point with band energies (12 atoms, 180 k-points, bands at 160 k-points): 16 s on 16 vCPUs (AMD EPYC).", "Together these used 16 vCPU-minutes."]}}